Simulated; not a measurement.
{"formula": "LiBr", "space_group": "Fm-3m", "property": "the band gap in LAK, TASK, mTASK or HLE17, semilocal stand-ins for a hybrid", "method": {"name": "a meta-GGA made for gaps, starting from the crystal as relaxed in r²SCAN", "program": "VASP 6.6.1", "settings": {"functional": "TASK"}, "run_in": "TASK", "in_general": "Each meta-GGA is self-consistent on the ground state's structure and magnetic order, without spin–orbit coupling. In our tests against measured gaps, mean errors for s–p semiconductors and wide-gap insulators were: TASK +0.1 and −0.5 eV, mTASK +0.4 and +0.5, LAK −0.2 and −2.4, HLE17 −0.3 and −1.7, and r²SCAN −0.6 and −2.5. All were low for oxides with empty d shells, and TASK averaged −0.7 in oxides and fluorides. VASP gives the levels, and our own scripts find the band edges. Any check in GPAW calls Libxc through a wrapper of our own for LAK and HLE17, and makes some of its PAW files afresh."}, "structure": {"cell": {"a": 5.481}, "sites": [["Li", "4a", 0, 0, 0], ["Br", "4b", 0.5, 0.5, 0.5]], "relaxed_in": "r²SCAN", "starting_structure": "a measured one from the Crystallography Open Database"}, "values": {"band_gap_in_TASK_in_eV": 8.02, "excess_of_the_least_direct_gap_over_the_band_gap_in_TASK_in_eV": 0}, "notes_on_the_results": {"notes": ["Band gap in TASK, by VASP, on the structure that r²SCAN gave: 8.02 eV, direct, at Γ.", "Band gap in r²SCAN itself, by our DFT code in the ground state: 5.87 eV, direct, at Γ."]}, "run_times": {"this_calculation": ["VASP, TASK ground state and band-edge search (2 atoms, 6×6×6 k-mesh): 27 s on 16 vCPUs (AMD EPYC)."]}}